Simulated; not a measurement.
{"formula": "ZrFe6Sn6", "space_group": "P6/mmm", "property": "magnetocrystalline anisotropy and orbital moments", "method": {"name": "r²SCAN with spin–orbit coupling, in the projected form, by second variation, summed by tetrahedra, without the spins' canting", "program": "dft", "known_error": "On 20 ferromagnetic metals in our tests, given their measured structures and orders, it had the measured easy direction for 16 and the anisotropy constant within a factor of two for 10, but another order can reverse its sign. r²SCAN has no unique form for spins that can tilt. On 60 random magnets with small cells, in the DFT code but with smearing, older PAW data and coarser k-meshes, the spin–orbit part in its multicollinear form, which we trust less, differed from the projected form's by a median of 21%, and had the other sign for 6."}, "notes": ["The anisotropy is for 0 K, and includes the dipolar energy. We haven't tested the orbital moments against measurements.", "An element's sites are numbered as they come in the structure.", "The remaining notes are on the crystal's structure and ground state.", "r²SCAN puts the magnetic metals Cr, Fe and Co too low in energy beside many of their compounds, so one that has been made can seem unstable, most of all where that element is among its competing phases. r²SCAN puts grey tin, the reference for Sn, about 0.1 eV per atom too far below white tin, the metal (against the real difference in Mehl et al., arXiv:2010.07168). So a metal's formation energy can be about 0.1 eV too high for each Sn atom, as our fit to measured intermetallics also finds, with a wide scatter. That changes its energy above the hull only where elemental Sn is a competing phase.", "r²SCAN can give a metal moments that are too large, or that the real one lacks, and can choose the wrong order."], "values": {"anisotropy_constant_MJ_per_m3": -2.17, "anisotropy_energy_meV_per_magnetic_atom": -0.5, "easy_plane_at_right_angles_to": "c", "direction_is_clear_of_the_k_point_error": true, "orbital_moments_μB": {"spins along c": {"Fe": 0.073, "Sn3": -0.003}, "spins along a": {"Fe": 0.078, "Sn3": 0.006}}}, "structure": {"cell": {"a": 5.361, "c": 8.937}, "sites": [["Zr", "1a", 0, 0, 0], ["Fe", "6i", 0.5, 0, 0.2478], ["Sn", "2c", "1/3", "2/3", 0], ["Sn", "2d", "1/3", "2/3", 0.5], ["Sn", "2e", 0, 0, 0.328]], "relaxed_in": "r²SCAN", "starting_structure": "a calculated one from the Materials Project"}, "ground_state": {"method": "r²SCAN", "program": "dft", "energy_above_hull_meV_per_atom": 59, "magnetic_order": "antiferromagnetic"}, "notes_on_the_results": {"notes": ["In the calculated order, spins are parallel out to 2.68 Å, and opposed in all of the Fe–Fe pairs at 4.43 Å and in all at 4.51 Å. The real crystal's pattern can be another.", "Spin–orbit coupling is added to the collinear state by second variation. In r²SCAN the spin moments within atomic spheres are Fe ±2.71 μB.", "The spins lie in the plane at right angles to c. Along c they cost 0.50 meV per magnetic atom more, so K = −2.17 MJ/m³, to within about 0.03 from the k-points and how they are summed.", "In meV per magnetic atom, the energy along a less that along c is made of −0.390 from spin–orbit coupling in second variation with smearing, −0.004 from removing the smearing and −0.110 from the dipolar fields between the atoms (without a sample's shape). Half the change in each element's spin–orbit energy is Zr −0.033, Fe +0.052, Sn −0.405. That splits what two elements cause together equally between them, and would add up to the first part if second order were exact.", "Orbital moments are means over a site's atoms, projected on orthogonalised (Löwdin) atomic orbitals, in second variation, and positive where parallel to the atom's spin.", "The dipolar part is summed over the spin density of the run without spin–orbit coupling. It leaves out each atom's field on itself, taking an atom to be all the points that lie nearest to it. With touching spheres as the atoms, it would be −0.109 meV per magnetic atom, in place of −0.110.", "In its projected form, r²SCAN sees the spin density only along the direction that is being tested, so a tilt of the spins away from that direction has no exchange field. Symmetry lets the spins cant when they lie along some of these directions. The projected form leaves out the energy of that canting, which can exceed the whole anisotropy, and reverse its sign.", "The finest k-mesh has 1,960 points. The directions' energies are summed on it by tetrahedra, which have no smearing but converge more slowly with the k-mesh. The density, the spin and orbital moments and the elements' shares have a Gaussian smearing of 0.1 eV. The PAW data and the cutoff, of 561 eV, are the defaults of the DFT code."]}, "run_times": {"this_property": ["r²SCAN single point (13 atoms, 245 k-points, spin-polarised): 1.8 min on 4 vCPUs (Intel Xeon).", "NumPy and SciPy, dipolar sum over the spin density: 21 s on 4 vCPUs (Intel Xeon).", "r²SCAN single point with force-theorem magnetic anisotropy, continued from the converged state (13 atoms, 245 k-points, 1,960-point k-mesh for the non-self-consistent bands, spin-polarised): 16 min on 4 vCPUs (Intel Xeon).", "Together these used 72 vCPU-minutes."]}}